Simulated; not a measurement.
{"formula": "Rb3Y(AsO4)2", "space_group": "P-3m1", "property": "relaxed structure and formation energy", "method": {"name": "r²SCAN", "program": "dft", "known_error": "On oxides and halides in our tests, it missed measured formation enthalpies by 0.07 eV per atom and volumes by 1% on average. Its competing phases and elements may have used any of our builds. Put on one zero, their energies agreed within 0.13 meV per atom in nine of ten, but about one magnetic run in fifty ended in another state."}, "notes": ["A learned potential took the relaxation's first steps, and DFT finished it. No distortion of lower symmetry was looked for, except any that an order of spins or orbitals brings, so the crystal may be unstable against one.", "The hull is built from a list of measured and predicted phases of these elements, in the same method. Most of those were relaxed by a learned potential and then loosely by DFT, which in a few left the potential's cell as it was.", "In our tests the cohesive energies of 22 transition metals missed by 0.4 eV per atom on average, and a compound carries its elements' errors in proportion.", "A label such as Rb1 counts that element's sites, in the structure's order.", "The formation energy is relative to bcc Rb, hcp Y (ferromagnetic in r²SCAN, unlike the real metal; the moments lower that metal by about 40 meV per Y atom), black As (not its usual form) and O₂ molecules.", "The gap in r²SCAN is typically 20 to 30% too narrow, by our tests."], "values": {"formation_energy_eV_per_atom": -2.211, "energy_above_hull_meV_per_atom": 7, "cohesive_energy_eV_per_atom": 4.7, "band_gap_eV": 4.67, "gap_is_direct": false, "least_direct_gap_eV": 4.79, "density_g_per_cm3": 4.28, "volume_Å3_per_atom": 17.28, "magnetic_order": "none", "dimensions_of_bonding": 3, "is_polar": false, "nearest_neighbours_Å": {"As–O": 1.65, "Y–O": 2.24, "Rb–O": 2.68}, "neighbours": {"Rb1": "12 O (6 at 3.25 and 6 at 3.44 Å)", "Rb2": "7 O (1 at 2.68 and 6 at 2.99 Å) [3 more O at 3.41 Å]", "Y": "6 O at 2.24 Å [YO₆ octahedron]", "As": "4 O (1 at 1.65 and 3 at 1.70 Å) [AsO₄ tetrahedron]", "O1": "1 As at 1.65 Å and 4 Rb (1 at 2.68 and 3 at 3.44 Å)", "O2": "1 As at 1.70 Å, 1 Y at 2.24 Å and 3 Rb (2 at 2.99 and 1 at 3.25 Å)"}, "shortest_distances_of_other_pairs_Å": {"Rb–Y": 3.82}, "lowest_mixture_of_other_formulas": [{"formula": "Rb3AsO4", "space_group": "Pnma", "share_of_atoms": 0.571, "formation_energy_eV_per_atom": -1.857, "structure_is_by_analogy": true}, {"formula": "YAsO4", "space_group": "I4_1/amd", "share_of_atoms": 0.429, "formation_energy_eV_per_atom": -2.621, "structure_is_from": "the Materials Project"}], "energy_above_that_mixture_meV_per_atom": -26}, "structure": {"cell": {"a": 5.922, "c": 7.964}, "sites": [["Rb", "1a", 0, 0, 0], ["Rb", "2d", "1/3", "2/3", 0.285], ["Y", "1b", 0, 0, 0.5], ["As", "2d", "1/3", "2/3", 0.7408], ["O", "2d", "1/3", "2/3", 0.948], ["O", "6i", 0.1784, 0.8216, 0.6632]], "relaxed_in": "r²SCAN", "before_relaxation": {"source": "a calculated one, made by putting other elements into a structure from the Materials Project or the Crystallography Open Database and relaxing it with the learned potential PET-OMat", "space_group": "P-3m1", "cell": {"a": 5.99, "c": 8.166}, "sites": [["Rb", "1a", 0, 0, 0], ["Rb", "2d", "1/3", "2/3", 0.2755], ["Y", "1b", 0, 0, 0.5], ["As", "2d", "1/3", "2/3", 0.7363], ["O", "2d", "1/3", "2/3", 0.9425], ["O", "6i", 0.1768, 0.8232, 0.6611]]}}, "notes_on_the_results": {"notes": ["Through its 6 O, Y shares corners with 6 As. Through its 4 O, As shares corners with 3 Y. That count leaves out Rb.", "The crystal lies 7 meV per atom above another structure of this formula, one built by analogy with a form of K₃LaAs₂O₈, in space group P2_1/m. That structure has a formation energy of −2.217 eV per atom and 17.2 Å³ per atom, and is listed with 28 atoms in its primitive cell. On its own mesh of k-points, that structure's gap is 4.7 eV in r²SCAN.", "The relaxed crystal is itself among the listed phases, one from OQMD.", "No moments survive from a start with parallel spins.", "The band gap is indirect, from K to Γ. The least direct gap lies at Γ."]}, "run_times": {"relaxation_and_ground_state": ["The learned potential PET-MAD, first guess at the structure, which DFT may not use (14 atoms): 9 s on 4 vCPUs (Intel Xeon).", "r²SCAN single point, 2 runs (14 atoms): 16 s (36 k-points, spin-polarised) and 22 s (240 k-points) on 4 vCPUs (Intel Xeon).", "r²SCAN relaxation (14 atoms, 36 k-points, 6 steps): 20 s on 4 vCPUs (Intel Xeon).", "r²SCAN single point with band energies, 2 runs (14 atoms, 36 k-points): 7 s (bands at 7 k-points) and 20 s (bands at 39 k-points) on 4 vCPUs (Intel Xeon).", "Together these used 6.3 vCPU-minutes."]}}